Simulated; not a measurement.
{"formula": "Mg3ZrRh3", "space_group": "Cmmm", "property": "orbital make-up of the electronic states", "method": {"name": "r²SCAN, with Löwdin's projections of the states", "program": "our DFT code", "known_error": "In our tests on 61 crystals, our DFT code and VASP agreed within 0.05 eV on a centre and 1 point on a share nine times in ten, but another choice of orbitals often changes a share by 10 to 60% of itself, and typically moves a centre by 0.1 eV, or by 0.3 for an early metal's d and 0.7 for a metal's p."}, "notes": ["Our DFT code projects the states on free atoms' orbitals, made orthogonal by Löwdin's method, and our own script averages over energy, so counts and shares are approximate.", "A shell's centre is the mean energy of the middle 80% of its filled states, over all its element's atoms, and its marks are the means around their 10% and 90% points. Its count includes its share of the bonds, so a formally empty shell has one too.", "Energies are from the Fermi level, and states are counted down to −12 eV, or −17 for Zr 4d. A shell may have gaps between its marks, so its centre is a mean and needn't be a level. Weight in a distant band can pull a mark far out, and the centre too.", "Densities of states are of both spins, and are converged to about 5%, except beside narrow peaks and in dips. Those at the Fermi level are averaged over about 0.1 eV, so beside a steep edge they take in its tail."], "caution": "Some of these results are doubtful; see the notes after them.", "values": {"filled_shells": {"Zr 4d": {"electrons_per_atom": 3.0, "centre_eV": -2.82, "lower_mark_eV": -4.4, "upper_mark_eV": -0.6}, "Rh 4d": {"electrons_per_atom": 8.7, "centre_eV": -2.52, "lower_mark_eV": -3.9, "upper_mark_eV": -1.3}}, "states_at_the_fermi_level_per_eV_per_atom": 0.33, "mean_states_per_eV_per_atom_in_ranges_from_the_fermi_level": {"−1.5 to 0 eV": 0.55, "−0.3 to 0 eV": 0.37, "0 to 0.3 eV": 0.32, "0 to 1.5 eV": 0.48}, "shares_at_the_fermi_level_percent": {"Rh 4d": 28, "Zr 4d": 25, "the rest": 47}, "states_at_the_fermi_level_per_eV_per_atom_of_its_element": {"Zr 4d": 0.58, "Rh 4d": 0.21}}, "structure": {"cell": {"a": 8.809, "b": 8.988, "c": 6.219}, "sites": [["Mg", "4g", 0.2534, 0, 0], ["Mg", "4h", 0.2555, 0, 0.5], ["Mg", "4i", 0, 0.2505, 0], ["Zr", "4j", 0, 0.2358, 0.5], ["Rh", "4k", 0, 0, 0.246], ["Rh", "8m", 0.25, 0.25, 0.2483]], "relaxed_in": "r²SCAN", "starting_structure": "a calculated one from the Alexandria database"}, "ground_state": {"method": "r²SCAN", "program": "our DFT code", "energy_above_hull_meV_per_atom": 100, "magnetic_order": "none"}, "notes_on_the_results": {"notes": ["Within 1.5 eV of the Fermi level the density of states, per eV and atom and averaged over about 0.1 eV, is highest (1.32) at the lower end of that range. Within 1.5 eV of the Fermi level it is lowest (0.31) at +0.10 eV.", "The rest of the states lies in shells that aren't named, such as most elements' outer s, or in no orbital, as between the atoms. At the Fermi level it is so large that the named shells are a poor description. Most metals' empty p shells aren't projected on, so their neighbours' counts and shares take in part of that weight."]}, "run_times": {"this_property": ["Our DFT code, r²SCAN single point with density of states (14 atoms, 6×6×6 k-mesh, 11×11×11 k-mesh for the density of states): 49 s on 16 vCPUs (Intel Xeon)."]}}